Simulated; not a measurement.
{"formula": "Ti6Ir7Al16", "space_group": "Fm-3m", "property": "surface energy and work function", "of": {"face": "(1 1 1)", "terminations": ["3 Al, with Al at 0.66 Å beneath it as cut", "3 Ti, with 3 Al at 0.13 Å beneath it as cut"]}, "method": {"name": "r²SCAN on a slab", "program": "dft", "known_error": "In our r²SCAN tests, work functions were 0.2 eV too low on average and up to 0.7 (37 faces of 16 crystals), and five elements' mean surface energies within 21% of measurement; compounds' are untested."}, "notes": ["The surface stress is rough: in our test on one face of a metal, it went from 0.8 to 1.9 N/m with the mesh and the thickness.", "The cut breaks 19.0 Al–Al (2.75 to 3.13 Å), 19.0 Ti–Al (2.71 to 3.19 Å), 11.1 Ir–Al (2.47 to 2.65 Å) and 9.5 Ti–Ir (3.14 Å) bonds per nm², for the two new faces together.", "The slab's two sides differ, so its energy and stress are their means, and any pair of numbers is in the order of the terminations.", "The slab is bare and stoichiometric. A learned potential (PET-OMat) chose its cut and starting positions, from which r²SCAN relaxed it, with its middle held. A reconstruction may have been missed, and no other thickness was tried.", "The values leave out spin–orbit coupling."], "structure": {"cell": {"a": 12.08}, "sites": [["Ti", "24e", 0.3226, 0, 0], ["Ir", "4a", 0, 0, 0], ["Ir", "24d", 0, 0.25, 0.25], ["Al", "32f", 0.1203, 0.1203, 0.1203], ["Al", "32f", 0.3417, 0.3417, 0.3417]], "relaxed_in": "r²SCAN", "starting_structure": "a calculated one from the Materials Project", "slab": {"atoms": 58, "thickness_A": 13.9, "surface_cell": {"a": 8.54, "b": 8.54, "gamma": 120.0}}}, "values": {"mean_surface_energy_J_per_m2": 1.85, "work_function_eV": [4.49, 4.08], "mean_tensile_surface_stress_averaged_over_directions_N_per_m": 1.3, "outer_atoms_move_out_from_slab_middle_A": [{"Al": -0.25}, {"Ti": -0.23}]}, "ground_state": {"method": "r²SCAN", "program": "dft", "energy_above_hull_meV_per_atom": 33, "magnetic_order": "none"}, "run_times": {"this_property": ["The learned potential PET-OMat, first guess at the structure, which DFT may not use (29 atoms): 10 s on 4 vCPUs (AMD EPYC).", "The learned potential PET-OMat, screening and relaxations of candidate slabs, 4 runs: from 80 s (at most 112 atoms, 1 face) to 3.8 min (at most 200 atoms, 3 faces) on 16 vCPUs (AMD EPYC), summing to 9.0 min.", "r²SCAN relaxation in a fixed cell, 5 runs (cell with vacuum): from 51 s (58 atoms, 25 k-points, 6 steps) to 3.2 min (87 atoms, 15 k-points, 9 steps) on 16 vCPUs (AMD EPYC), summing to 8.0 min.", "r²SCAN single point, 8 runs: from 49 s (29 atoms, 490 k-points) to 2.9 min (87 atoms, 35 k-points, cell with vacuum) on 16 vCPUs (AMD EPYC), summing to 11 min.", "Together these used 7.4 vCPU-hours.", "These runs were for 5 cuts of its faces together."]}}